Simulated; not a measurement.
{"formula": "TiRu", "space_group": "Pm-3m", "property": "a structure, formation energy and energy above competing phases from up to four learned potentials", "method": {"name": "a look by learned potentials, starting from the crystal as relaxed in r²SCAN", "program": "UPET 0.3.1; MACE 0.3.16; ASE 3.30", "run_in": "the learned potential PET-MAD", "as_run": ["Learned potentials relaxed the crystal again, with its symmetry kept, so the structure and all values here come from their relaxations and not from DFT's. They give no moments and no gap. This is PET-MAD's structure."], "in_general": "Up to four learned potentials, and not DFT, relax the crystal, its elements and its likeliest competing phases: PET-MAD 1.6 and PET-OMATPES, which learned r²SCAN, and PET-OMat and MACE-MPA-0, which learned PBE. The first that suits it gives the values. None has dispersion or tells magnetic orders apart. For nine in ten dense, nonmagnetic crystals, volume was within 1% of r²SCAN's, and energy above competing phases within 25 meV per atom. ASE relaxes each structure, and our own scripts compare their energies. A gas is taken as a solid, with a fixed correction to r²SCAN's gas in the potentials that learned that functional."}, "notes": ["potential | learned from | space group | volume (Å³ per atom) | formation energy (eV per atom) | height above the lowest mixture (meV per atom)", "Fixed settings of the potentials' relaxations of a crystal and its competing phases, unless a run says otherwise: BFGS moves the atoms and the cell together, in steps of up to 0.15 Å, until the forces are under 0.003 eV/Å or ten energies in a row lie within 0.04 meV per atom. It stops after 300 steps, or fewer in a cell of over 20 atoms, and has then settled only if its energy moved by under 2 meV per atom in the last fifth of those steps."], "structure": {"cell": {"a": 3.066}, "sites": [["Ti", "1a", 0, 0, 0], ["Ru", "1b", 0.5, 0.5, 0.5]], "relaxed_in": "r²SCAN", "starting_structure": "a measured one from the Crystallography Open Database"}, "values": {"volume_in_a_learned_potential_at_its_own_relaxed_structure_in_Å³_per_atom": 14.52, "formation_energy_in_a_learned_potential_at_its_own_relaxed_structures_in_eV_per_atom": -0.85, "energy_above_competing_phases_in_a_learned_potential_at_its_own_relaxed_structures_in_meV_per_atom": -261}, "notes_on_the_results": {"notes": ["Learned potentials relaxed the crystal again, with its symmetry kept, so the structure and all values here come from their relaxations and not from DFT's. They give no moments and no gap. This is PET-MAD's structure.", "Relaxed TiRu: space group Pm-3m, 2 atoms in the primitive cell, 14.52 Å³ per atom, 8.52 g/cm³", "{\"group\": \"Pm-3m\", \"cell\": {\"a\": 3.073}, \"sites\": [[\"Ti\", \"1a\", 0, 0, 0], [\"Ru\", \"1b\", 0.5, 0.5, 0.5]]}", "Neighbours: Ti has 8 Ru at 2.66 Å and 6 Ti at 3.07 Å. Ru has 8 Ti at 2.66 Å and 6 Ru at 3.07 Å.", "PET-MAD | r²SCAN | Pm-3m | 14.52 | −0.850 | −261", "PET-OMATPES | r²SCAN | Pm-3m | 14.45 | −0.849 | −270", "PET-OMat | PBE | Pm-3m | 14.62 | −0.745 | −232", "MACE-MPA-0 | PBE | Pm-3m | 14.56 | −0.767 | −237", "Each potential's energies are on its own scale. It relaxed the elements too, and the listed phases that were likeliest to compete: 2 compounds of other formulas. In PET-MAD the energy above these competing phases is −261 meV per atom, which is the height above the mixture.", "In each potential, the lowest mixture is 83% Ti₃Ru₂ (from our own calculations, space group I4/mmm) and 17% elemental Ru (space group P6_3/mmc), by atoms.", "Relaxing the crystal took 2 steps in PET-MAD, 2 steps in PET-OMATPES (from PET-MAD's result), 2 steps in PET-OMat and 2 steps in MACE-MPA-0."]}, "run_times": {"this_calculation": ["The learned potentials MACE-MPA-0, PET-MAD, PET-OMat and PET-OMATPES, relaxation in each, 7 runs: from 8 s to 41 s (both of those: 2 atoms) on 4 vCPUs, summing to 2.3 min."]}}